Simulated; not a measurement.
{"formula": "LuBi2O4I", "space_group": "P4/mmm", "property": "orbital make-up of the electronic states", "method": {"name": "r²SCAN, with Löwdin's projections of the states", "program": "our DFT code", "known_error": "In our tests on 61 crystals, our DFT code and VASP agreed within 0.05 eV on a centre and 1 point on a share nine times in ten, but another choice of orbitals often changes a share by 10 to 60% of itself, and typically moves a centre by 0.1 eV, or by 0.3 for an early metal's d and 0.7 for a metal's p."}, "notes": ["Our DFT code projects the states on free atoms' orbitals, made orthogonal by Löwdin's method, and our own script averages over energy, so counts and shares are approximate.", "A shell's centre is the mean energy of the middle 80% of its filled states, over all its element's atoms, and its marks are the means around their 10% and 90% points. Its count includes its share of the bonds, so a formally empty shell has one too.", "What a shell has below the lowest energy that is counted, as in the 2s bands of N, O and F, is left out, so its count can be short.", "Energies are from the valence-band top, and states are counted down to −12 eV, or −17 for Bi 6s. A shell may have gaps between its marks, so its centre is a mean and needn't be a level. Weight in a distant band can pull a mark far out, and the centre too.", "The shares of the highest filled and the lowest empty state are means over any states that are degenerate with them. Those within 0.3 eV can differ, since a flatter band nearby can outweigh that state.", "The rest of the states lies in shells that aren't named, such as most elements' outer s, or in no orbital, as between the atoms. Most metals' empty p shells aren't projected on, so their neighbours' counts and shares take in part of that weight.", "The d shell of Lu is wide enough to take in part of the neighbours' states, so its weight in the filled states can be too high.", "r²SCAN puts Lu's filled 4f levels too high, so their centre is too shallow.", "These states are calculated without spin–orbit coupling, which would split Bi 6p, I 5p and Lu 4f.", "The remaining notes are on the crystal's structure and ground state.", "The gap in r²SCAN is typically 20 to 30% too narrow, by our tests.", "With spin–orbit coupling a gap in r²SCAN is usually too narrow, so it needn't be nearer the real one than the gap without."], "values": {"filled_shells": {"Lu 5d": {"electrons_per_atom": 1.1, "centre_eV": -3.53, "lower_mark_eV": -5.8, "upper_mark_eV": -1.6}, "Lu 4f": {"electrons_per_atom": 14.0, "centre_eV": -2.7, "lower_mark_eV": -3.0, "upper_mark_eV": -2.3}, "Bi 6s": {"electrons_per_atom": 1.7, "centre_eV": -8.71, "lower_mark_eV": -10.5, "upper_mark_eV": -1.6}, "Bi 6p": {"electrons_per_atom": 1.5, "centre_eV": -3.83, "lower_mark_eV": -5.2, "upper_mark_eV": -1.7}, "O 2p": {"electrons_per_atom": 5.0, "centre_eV": -2.92, "lower_mark_eV": -5.3, "upper_mark_eV": -1.2}, "I 5p": {"electrons_per_atom": 5.5, "centre_eV": -1.58, "lower_mark_eV": -3.6, "upper_mark_eV": -0.4}}, "shares_within_0.3_eV_of_the_valence_band_top_percent": {"I 5p": 78, "O 2p": 15, "Bi 6s": 4, "Bi 6p": 1, "the rest": 1}, "shares_within_0.3_eV_of_the_conduction_band_bottom_percent": {"Bi 6p": 73, "Lu 5d": 3, "I 5p": 3, "O 2p": 2, "Bi 6s": 2, "the rest": 16}, "shares_of_the_highest_filled_state_percent": {"I 5p": 99, "the rest": 1}, "shares_of_the_lowest_empty_state_percent": {"Bi 6p": 76, "Lu 5d": 4, "Bi 6s": 2, "O 2p": 1, "the rest": 18}}, "structure": {"cell": {"a": 3.879, "c": 9.668}, "sites": [["Lu", "1a", 0, 0, 0], ["Bi", "2h", 0.5, 0.5, 0.2528], ["O", "4i", 0, 0.5, 0.1384], ["I", "1b", 0, 0, 0.5]], "relaxed_in": "r²SCAN", "starting_structure": "a measured one from the Crystallography Open Database"}, "ground_state": {"method": "r²SCAN", "program": "our DFT code", "energy_above_hull_meV_per_atom": 0, "magnetic_order": "none"}, "run_times": {"this_property": ["Our DFT code, r²SCAN single point with density of states (8 atoms, 147 k-points, 1,176-point k-mesh for the density of states): 11 s on 16 vCPUs (AMD EPYC)."]}}